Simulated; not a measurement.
{"material": "amorphous SiO₂/largely crystalline HfO₂ with an oxide layer of 75% Nb and 25% Dy", "family": "dipole layers between amorphous silica and largely crystalline hafnia", "design": {"dopant": "Dy", "codopant": "Nb", "share": 75}, "added_cations_1e14_per_cm2": {"Dy": 1.81, "Nb": 5.44}, "method": "Learned potentials made this structure. NEP89 quenched the two films, and PET-MAD relaxed them, and then, with every mass set to 25 u, melted the middle of the stack at 5000 K, held it at 3200 K for 4.5 ps, cooled it to 1400 K in 9 ps and then to 100 K, and relaxed it. r²SCAN in our DFT code at 500 eV (PAW, Γ point, dipole correction) then relaxed it for up to 12 steps, towards 0.12 eV/Å. Atoms tagged 0 stayed where the potentials put them, and those tagged 2 moved as one body. The undoped stacks' and crystalline oxides' values were calculated beforehand in our DFT code, with the same PAW files. A threshold shift is the vacuum step of a blank, which is the same stack with a layer of HfO₂, less this stack's. The learned potential is poor for open 4f shells, so it melted Y in place of Dy, and only the DFT relaxation tells the two apart. There Dy is trivalent, with its 4f electrons held in the core, so their levels are left out of the gap.", "check_against_measurements": "This method missed its check: for six elements, differences between mean shifts were 0.32 V off, where 0.25 was allowed and predicting no change gives 0.44. That supports a large change's direction, and not its size. The other quantities are unchecked. Measured with Dy alone, in other stacks: about −0.25 V from a 1 nm cap, of which an unknown share reached the interface (Van Elshocht et al., Journal of Vacuum Science and Technology B 27, 209, 2009). No measured shift was compared for Nb.", "limits": "There is no silicon channel, gate metal or fixed charge, and the layer was put at the interface by hand. The potentials have no explicit long-range electrostatics. PET-MAD's energies favour large dipoles more than r²SCAN's do, so it probably exaggerates differences between layers. The slab's free faces can set its gap. The melt's height is fixed by an assumed volume for each oxide, which the added thickness mostly repeats.", "note": "This is one small glass. Its step scatters from glass to glass by 0.6 to 1.2 V, depending on the layer, so only the mean of many is a prediction. A state's shares are as our DFT code divides it among the atoms, and another division would give other shares.", "caution": "Some of these results are doubtful; see the notes after them.", "zero_of_the_shifts": "The blank only adds HfO₂ to HfO₂, which should shift nothing, yet its vacuum step lies 0.26 ± 0.05 V from that of the stack with no layer, for an unknown cause. So the zero of these shifts is unsure by about that much, and those from the blank were mostly more negative than the measured ones. This layer's mean shift is negative from the blank and positive from the stack with no layer, so the calculation doesn't show which way it moves a threshold.", "threshold_shift_of_all_cells_V": {"mean": -0.151, "standard_error": 0.07, "cells": 128, "mean_from_the_stack_with_no_layer": 0.113}, "r2SCAN": {"vacuum_step_hafnia_less_silica_eV": -1.63, "slab_gap_eV": 3.125, "highest_filled_state_shares": {"O": 0.94, "Si": 0.0, "Hf": 0.03, "Dy": 0.01, "Nb": 0.02}, "lowest_empty_state_shares": {"O": 0.32, "Si": 0.0, "Hf": 0.04, "Dy": 0.0, "Nb": 0.63}, "threshold_shift_V": 1.083, "largest_force_left_eV_per_angstrom": 0.094, "dopants": {"Dy": {"effective_coordination_number": 5.35, "oxygen_bond_angstrom": 2.264, "share_of_its_oxygens_on_Si": 0.09, "share_of_its_oxygens_on_Hf": 0.36}, "Nb": {"effective_coordination_number": 4.53, "oxygen_bond_angstrom": 1.918, "share_of_its_oxygens_on_Si": 0.17, "share_of_its_oxygens_on_Hf": 0.5}}, "Si_O_Si_bridges": 45, "oxygens_on_one_Si": 6, "O_O_bonds": 0}, "structure_from_the_learned_potentials": {"cell_angstrom": [10.5, 10.5, 30.0], "elements": "O O Si Si O O O O O Si O O O Si Si Si O O Si O Si O O Si O Si O Si O O O O O O O Si Si O Si O Si Si Si O O O Si Si O Si O O O O Si O O Si O O O O O O Si O O O O O Si O Hf O O O O Hf Hf Hf O O O O O Hf O Hf O Hf O O O O Hf Hf O O Hf O O O Hf Hf Hf O O O O Hf O O Hf O O Hf Hf O O O O O O O O Hf O Hf O O O O Hf O O O Hf Hf O Hf O O Hf O O O O O O O O Dy O O O Nb O O O Nb Nb O O O Nb O Nb Nb O Dy", "tags": "01011100010100111110101100111011011000000010000101000001101110110101001122121222111121212111222212121112122211222112112212211112111212212221121211111111111111111111111111", "positions_angstrom": [[4.548, 9.423, 6.446], [9.846, 3.485, 9.516], [1.286, 8.733, 9.055], [0.647, 2.58, 9.927], [3.796, 2.068, 13.88], [3.809, 1.832, 11.19], [8.358, 1.677, 8.616], [8.595, 7.397, 7.91], [8.01, 4.345, 7.722], [4.539, 5.431, 10.206], [7.079, 8.586, 5.957], [0.569, 1.501, 11.122], [4.397, 6.359, 8.833], [4.321, 5.8, 7.337], [6.62, 10.283, 13.414], [3.844, 1.028, 12.604], [9.156, 8.864, 10.321], [8.433, 5.137, 12.247], [9.714, 5.977, 12.844], [0.946, 1.65, 8.598], [9.314, 7.512, 9.376], [2.76, 8.645, 8.368], [5.955, 1.435, 9.855], [2.947, 3.382, 14.456], [8.089, 6.135, 5.73], [7.242, 4.876, 6.377], [7.818, 9.848, 12.394], [4.563, 2.298, 9.844], [5.193, 0.13, 12.679], [6.336, 0.711, 5.474], [6.923, 7.196, 12.562], [3.239, 5.597, 11.192], [6.229, 2.314, 7.514], [6.446, 9.056, 14.46], [2.216, 3.955, 13.128], [0.662, 1.818, 6.988], [0.393, 9.435, 6.381], [3.767, 2.085, 8.448], [6.037, 2.273, 5.916], [2.039, 2.406, 6.412], [8.977, 3.139, 8.185], [6.831, 1.205, 8.514], [1.134, 0.065, 11.622], [0.237, 0.528, 6.082], [6.647, 10.227, 7.893], [4.456, 2.57, 5.775], [3.451, 2.866, 7.031], [9.16, 9.028, 11.966], [1.895, 8.942, 5.939], [1.942, 4.734, 11.722], [9.952, 2.892, 6.903], [6.951, 3.549, 5.405], [3.434, 4.455, 7.313], [9.718, 8.455, 5.787], [8.378, 7.651, 6.322], [4.735, 3.879, 9.85], [1.681, 3.708, 10.478], [3.227, 8.516, 6.794], [10.419, 9.924, 12.454], [0.614, 5.606, 12.09], [2.446, 0.188, 12.578], [3.613, 6.975, 6.466], [3.739, 4.499, 15.258], [5.973, 5.692, 10.868], [6.135, 9.835, 6.396], [8.377, 6.483, 10.187], [0.512, 7.299, 9.232], [9.497, 7.579, 12.625], [0.296, 9.447, 7.994], [5.799, 5.492, 6.771], [7.401, 6.128, 11.445], [1.509, 9.582, 10.394], [1.521, 0.157, 23.066], [5.356, 8.911, 22.586], [9.235, 0.175, 20.538], [0.152, 0.161, 24.538], [1.191, 7.246, 20.912], [9.358, 1.907, 24.166], [1.52, 7.157, 23.064], [9.358, 8.905, 24.168], [1.211, 5.394, 19.132], [7.209, 3.852, 17.072], [6.366, 1.946, 19.068], [10.089, 0.651, 16.391], [5.401, 7.16, 24.544], [7.765, 7.104, 18.946], [8.212, 0.157, 24.594], [5.124, 5.394, 20.477], [2.633, 1.907, 22.782], [10.269, 5.468, 20.5], [2.633, 6.998, 17.198], [8.838, 5.331, 19.087], [0.153, 7.16, 24.539], [8.212, 3.658, 24.593], [4.105, 8.906, 24.17], [6.769, 7.157, 23.071], [0.77, 8.572, 15.836], [0.105, 5.413, 22.581], [0.171, 2.588, 16.668], [7.881, 1.907, 22.782], [1.936, 0.354, 17.421], [6.518, 0.132, 20.899], [7.7, 3.648, 19.224], [1.52, 3.657, 23.065], [5.259, 8.795, 20.482], [8.212, 7.156, 24.595], [5.401, 0.159, 24.543], [7.881, 5.408, 22.781], [1.218, 3.595, 20.986], [5.019, 1.909, 20.525], [7.883, 8.906, 22.782], [5.401, 3.659, 24.545], [4.105, 5.407, 24.171], [6.337, 5.57, 18.835], [6.501, 3.727, 20.9], [4.106, 1.906, 24.171], [7.667, 0.251, 19.123], [6.535, 7.12, 20.904], [0.106, 8.912, 22.582], [5.355, 5.412, 22.587], [3.963, 3.683, 20.828], [0.152, 3.658, 24.537], [2.96, 3.658, 24.593], [6.792, 5.494, 14.958], [9.274, 9.167, 18.401], [10.304, 1.992, 20.368], [3.994, 7.035, 20.635], [6.77, 0.156, 23.071], [4.036, 0.078, 20.734], [0.862, 2.573, 18.604], [5.125, 7.192, 16.065], [2.96, 0.157, 24.593], [2.536, 6.995, 19.102], [0.105, 1.912, 22.58], [2.634, 8.908, 22.778], [1.34, 0.246, 20.682], [9.357, 5.407, 24.167], [6.769, 3.658, 23.071], [5.354, 1.912, 22.587], [2.449, 3.72, 19.414], [8.898, 2.001, 18.783], [2.96, 7.157, 24.592], [10.395, 8.954, 20.43], [2.633, 5.408, 22.78], [1.268, 8.91, 18.874], [3.339, 1.894, 19.186], [8.849, 2.824, 15.536], [7.0, 1.131, 14.254], [4.427, 0.191, 17.791], [9.665, 5.672, 14.442], [9.198, 3.608, 20.757], [5.198, 5.134, 16.736], [6.667, 8.884, 18.979], [8.238, 6.655, 16.961], [4.263, 7.231, 13.628], [8.596, 5.141, 15.953], [5.186, 2.223, 16.191], [1.985, 2.58, 15.623], [3.71, 8.796, 19.08], [5.95, 7.21, 14.27], [2.785, 10.433, 19.233], [9.191, 7.35, 20.418], [10.143, 4.5, 16.835], [7.408, 0.57, 17.034], [3.69, 0.964, 16.363], [3.633, 10.063, 15.252], [0.273, 9.633, 17.158], [7.15, 1.965, 15.957], [3.782, 5.154, 18.764], [3.054, 7.897, 15.393]]}, "structure_after_r2SCAN": {"cell_angstrom": [10.5, 10.5, 30.0], "elements": "O O Si Si O O O O O Si O O O Si Si Si O O Si O Si O O Si O Si O Si O O O O O O O Si Si O Si O Si Si Si O O O Si Si O Si O O O O Si O O Si O O O O O O Si O O O O O Si O Hf O O O O Hf Hf Hf O O O O O Hf O Hf O Hf O O O O Hf Hf O O Hf O O O Hf Hf Hf O O O O Hf O O Hf O O Hf Hf O O O O O O O O Hf O Hf O O O O Hf O O O Hf Hf O Hf O O Hf O O O O O O O O Dy O O O Nb O O O Nb Nb O O O Nb O Nb Nb O Dy", "tags": "01011100010100111110101100111011011000000010000101000001101110110101001122121222111121212111222212121112122211222112112212211112111212212221121211111111111111111111111111", "positions_angstrom": [[4.548, 9.423, 6.446], [9.848, 3.483, 9.518], [1.286, 8.733, 9.055], [0.666, 2.597, 9.901], [3.899, 2.053, 13.829], [3.818, 1.86, 11.17], [8.358, 1.677, 8.616], [8.595, 7.397, 7.91], [8.01, 4.345, 7.722], [4.621, 5.423, 10.181], [7.079, 8.586, 5.957], [0.626, 1.552, 11.128], [4.397, 6.359, 8.833], [4.321, 5.8, 7.337], [6.674, 10.301, 13.276], [3.886, 1.007, 12.547], [9.158, 8.869, 10.248], [8.544, 5.122, 12.2], [9.846, 5.992, 12.699], [0.946, 1.65, 8.598], [9.342, 7.506, 9.345], [2.76, 8.645, 8.368], [5.961, 1.428, 9.854], [3.038, 3.408, 14.33], [8.089, 6.135, 5.73], [7.242, 4.876, 6.377], [7.844, 9.854, 12.252], [4.583, 2.304, 9.825], [5.222, 0.092, 12.575], [6.336, 0.711, 5.474], [7.098, 7.226, 12.464], [3.336, 5.57, 11.176], [6.229, 2.314, 7.514], [6.574, 9.107, 14.369], [2.261, 3.888, 12.998], [0.662, 1.818, 6.988], [0.393, 9.435, 6.381], [3.767, 2.085, 8.448], [6.037, 2.273, 5.916], [2.039, 2.406, 6.412], [8.977, 3.139, 8.185], [6.831, 1.205, 8.514], [1.155, 0.098, 11.603], [0.237, 0.528, 6.082], [6.647, 10.227, 7.893], [4.456, 2.57, 5.775], [3.451, 2.866, 7.031], [9.198, 9.037, 11.882], [1.895, 8.942, 5.939], [2.023, 4.706, 11.612], [9.952, 2.892, 6.903], [6.951, 3.549, 5.405], [3.434, 4.455, 7.313], [9.718, 8.455, 5.787], [8.378, 7.651, 6.322], [4.822, 3.876, 9.806], [1.75, 3.719, 10.35], [3.227, 8.516, 6.794], [10.421, 9.963, 12.404], [0.726, 5.625, 11.932], [2.477, 0.189, 12.554], [3.613, 6.975, 6.466], [3.873, 4.561, 15.027], [6.052, 5.682, 10.853], [6.135, 9.835, 6.396], [8.467, 6.423, 10.138], [0.512, 7.299, 9.232], [9.628, 7.592, 12.508], [0.296, 9.447, 7.994], [5.799, 5.492, 6.771], [7.499, 6.095, 11.391], [1.515, 9.6, 10.382], [1.888, 0.26, 22.769], [5.723, 9.014, 22.29], [9.586, 0.291, 20.207], [0.52, 0.264, 24.242], [1.534, 7.34, 20.614], [9.725, 2.009, 23.869], [1.887, 7.26, 22.768], [9.725, 9.008, 23.872], [1.527, 5.454, 18.866], [7.488, 3.907, 16.837], [6.75, 2.037, 18.801], [10.363, 0.646, 16.153], [5.768, 7.263, 24.248], [8.082, 7.211, 18.686], [8.58, 0.259, 24.298], [5.468, 5.493, 20.182], [3.0, 2.01, 22.485], [10.599, 5.57, 20.222], [2.689, 7.174, 16.968], [9.149, 5.458, 18.846], [0.52, 7.262, 24.242], [8.58, 3.76, 24.296], [4.472, 9.008, 23.873], [7.136, 7.26, 22.774], [1.0, 8.655, 15.461], [0.472, 5.516, 22.285], [0.301, 2.601, 16.538], [8.248, 2.01, 22.486], [2.257, 0.384, 17.15], [6.881, 0.228, 20.603], [8.048, 3.751, 18.935], [1.887, 3.76, 22.768], [5.581, 8.896, 20.189], [8.579, 7.259, 24.299], [5.768, 0.262, 24.247], [8.249, 5.511, 22.485], [1.582, 3.674, 20.707], [5.379, 2.001, 20.23], [8.25, 9.009, 22.486], [5.768, 3.762, 24.248], [4.472, 5.509, 23.874], [6.664, 5.638, 18.55], [6.854, 3.828, 20.612], [4.473, 2.009, 23.875], [8.005, 0.324, 18.801], [6.887, 7.219, 20.604], [0.473, 9.014, 22.286], [5.722, 5.514, 22.291], [4.313, 3.778, 20.522], [0.52, 3.761, 24.24], [3.327, 3.761, 24.296], [7.002, 5.507, 14.793], [9.569, 9.194, 18.127], [10.665, 2.088, 20.086], [4.351, 7.135, 20.365], [7.137, 0.259, 22.775], [4.396, 0.18, 20.44], [1.24, 2.606, 18.378], [5.248, 7.136, 15.901], [3.328, 0.259, 24.297], [2.84, 7.073, 18.848], [0.472, 2.015, 22.283], [3.001, 9.01, 22.482], [1.709, 0.346, 20.438], [9.724, 5.51, 23.87], [7.136, 3.76, 22.774], [5.721, 2.015, 22.29], [2.794, 3.797, 19.128], [9.291, 2.114, 18.393], [3.327, 7.26, 24.295], [10.708, 9.05, 20.16], [3.0, 5.51, 22.484], [1.562, 9.046, 18.629], [3.717, 1.986, 18.865], [9.062, 2.841, 15.267], [7.073, 1.194, 14.022], [4.783, 0.265, 17.508], [9.922, 5.696, 14.291], [9.546, 3.686, 20.448], [5.442, 5.031, 16.476], [6.972, 8.99, 18.691], [8.503, 6.774, 16.692], [4.489, 7.264, 13.424], [8.814, 5.209, 15.761], [5.431, 2.404, 16.016], [2.119, 2.659, 15.516], [4.006, 8.884, 18.807], [6.126, 7.251, 14.166], [3.094, 10.524, 18.966], [9.527, 7.449, 20.165], [10.288, 4.504, 16.71], [7.678, 0.628, 16.742], [3.966, 1.014, 16.119], [3.88, 10.08, 15.048], [0.578, 9.638, 16.864], [7.37, 2.036, 15.693], [4.085, 5.279, 18.463], [3.223, 7.93, 15.124]]}, "notes_on_the_results": {"known_limit": "Where our DFT code holds a lanthanide's 4f shell in the core, it uses pslibrary's PAW files with an added f projector. That projector was set by agreement with VASP, so a repeat in VASP isn't wholly independent. "}, "run_times": ["melt and quench of 2 cells with the learned potential PET-MAD, 64 runs (170 atoms): 2,602 to 6,623 s each on 4 vCPUs (AMD EPYC, Intel Xeon).", "r²SCAN relaxation in our DFT code, 128 runs (170 atoms): 112 to 731 s each on 16 vCPUs (AMD EPYC, Intel Xeon).", "HSE06 single point in our DFT code, 4 runs (170 atoms): 587 to 910 s each on 16 vCPUs (AMD EPYC, Intel Xeon)."]}